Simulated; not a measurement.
{"formula": "Rb3Ag2MnCl9", "space_group": "P-3m1", "property": "band gap", "method": {"name": "HSE06, without phonons or spin–orbit coupling", "program": "dft", "known_error": "In our tests HSE06 left no gap in two magnets that are measured to have one of about 1 eV or more."}, "notes": ["The calculation keeps the crystal's symmetry, so it could miss a gap that needs orbitals or charges to order, or atoms to pair.", "The remaining notes are on the crystal's structure and ground state.", "r²SCAN+U+rVV10 can choose the wrong magnetic order, or give one to a crystal that really has none."], "caution": "The crystal's structure or ground state is in some doubt; see the notes after the results.", "structure": {"cell": {"a": 7.117, "c": 8.743}, "sites": [["Rb", "1a", 0, 0, 0], ["Rb", "2d", "1/3", "2/3", 0.328], ["Ag", "2d", "1/3", "2/3", 0.831], ["Mn", "1b", 0, 0, 0.5], ["Cl", "3e", 0.5, 0, 0], ["Cl", "6i", 0.1617, 0.8383, 0.66]], "relaxed_in": "r²SCAN+U+rVV10 (U = 1.7 eV on Mn)", "starting_structure": "a calculated one from the Alexandria database"}, "values": {"band_gap_eV": 0.0, "sizes_of_the_largest_moments_within_atomic_spheres_μB": {"Mn": 4.21}}, "ground_state": {"method": "r²SCAN+U+rVV10", "program": "dft", "energy_above_hull_meV_per_atom": 9, "band_gap_eV": 0.0, "magnetic_order": "antiferromagnetic"}, "notes_on_the_results": {"notes": ["The remaining notes are on the crystal's structure and ground state.", "The ground state's Fermi level lies about 0.6 eV below a gap of about 3.0 eV, with 4 holes between them for every 30 atoms.", "The crystal comes out as a metal with its U, which suits insulators: a U favours moments, and an order of charges or orbitals that would open a gap can be missed."]}, "run_times": {"this_property": ["HSE06 single point with band energies, 2 runs (30 atoms, 9 k-points, bands at 8 k-points, spin-polarised): 1.7 to 2.1 min each on 32 vCPUs (Intel Xeon).", "PBEsol+U single point, 2 runs (30 atoms, 4 k-points, spin-polarised): 10 to 11 s each on 4 vCPUs (Intel Xeon).", "PBEsol+U search for the lowest filling of the orbitals (30 atoms, 4 k-points, spin-polarised, light settings): 62 s on 4 vCPUs (Intel Xeon).", "Together these used 2.1 vCPU-hours."]}}